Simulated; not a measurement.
{"formula": "BaSc2Si3O10", "space_group": "P2_1/m", "property": "point defect", "of": {"defect": "K on Ba's site"}, "method": {"name": "HSE06 supercell at one k-point, with the atoms held where r²SCAN left them after a search in PBEsol, and corrected for its size", "program": "VASP 6.6.1, with our DFT code for the band gap and the permittivities, and pydefect 0.10.1 for the correction", "known_error": "Only two deep acceptors' levels were checked, which were 0.06 and 0.13 eV deeper than measured; it binds localised holes less deeply than our study in r²SCAN, by up to 2 eV in the widest gaps."}, "notes": ["Charges from +1 to −1 were calculated, in a supercell of 96 atoms whose images lie 9.6 Å apart. There, at one mean-value k-point, away from Γ, VASP relaxed ten defect structures with PBEsol, and then, with r²SCAN, the best at each charge that the defect held. A relaxation stops, often at its first step in the second functional, once it is predicted to gain under 4 meV more in the first or 8 meV in the second, and that gain is counted. One that runs out of steps may have up to 50 meV left. The size correction (after Kumagai and Oba) uses a static permittivity of 9.6 to 10.5 by axis.", "Only the nearest neighbours are listed, so longer bonds may be left out.", "The remaining notes are on the crystal's structure and ground state.", "The gap in r²SCAN is typically 20 to 30% too narrow, by our tests."], "caution": "Some of these results are doubtful; see the notes after them.", "values": {"host_band_gap_eV": 6.84, "stable_charges": [0, -1], "further_charges_may_be_stable": true, "transition_levels": [{"charges": "0/-1", "above_valence_band_eV": 0.7, "below_conduction_band_eV": 6.14}]}, "structure": {"cell": {"a": 5.281, "b": 11.948, "c": 6.602, "beta": 107.19}, "sites": [["Ba", "2e", 0.2396, 0.25, 0.4758], ["Sc", "4f", 0.1518, 0.6018, 0.1777], ["Si", "2e", 0.427, 0.25, 0.0121], ["Si", "4f", 0.3028, 0.5537, 0.7104], ["O", "2e", 0.1238, 0.25, 0.8614], ["O", "2e", 0.6539, 0.25, 0.8928], ["O", "4f", 0.102, 0.5424, 0.8577], ["O", "4f", 0.1482, 0.6116, 0.4865], ["O", "4f", 0.4566, 0.0608, 0.6989], ["O", "4f", 0.4587, 0.1424, 0.1686]], "relaxed_in": "r²SCAN", "starting_structure": "a measured one from the Crystallography Open Database"}, "ground_state": {"method": "r²SCAN", "program": "our DFT code", "energy_above_hull_meV_per_atom": 0, "magnetic_order": "none"}, "notes_on_the_results": {"notes": ["VASP then ran HSE06 on two of the defect's structures and on the perfect cell, with the atoms held. Those are the states that were stable in r²SCAN or might become so, and the hybrid hasn't tested any other charge. The valence-band top is the perfect cell's highest level, moved by r²SCAN's step from its k-point to the true top, and the gap of 6.8 eV is HSE06's by our DFT code.", "As the Fermi level rises through the gap, the defect's charge goes from 0 to −1. (0/−1) lies 0.70 eV above the valence-band top and 6.14 eV below the conduction-band bottom. No positive state was found to be stable in the gap (but no starting structure put a second hole into the first one's distortion).", "Counting from the valence-band top, the study from r²SCAN's energies, in the same gap, has (0/−1) at 1.41 eV. That study's energy at a charge of 0 isn't plain r²SCAN's, whose self-interaction tends to spread a carrier. The trapped hole's energy is taken from its orbital, as calculated in the same structure without that carrier.", "At a charge of −1, it has 8 O at 2.74 to 3.07 Å, where Ba had 8 O at 2.70 to 2.97 Å. At a charge of 0, with one unpaired electron and 74% of the atoms' spin on one O, it has 8 O at 2.69 to 3.06 Å, where Ba had 8 O at 2.70 to 2.97 Å.", "With self-interaction taken out, the study in r²SCAN traps a hole 1.41 eV from the valence-band top, at a charge of 0. Methods can differ by half an eV or more on such a carrier, even on one structure.", "HSE06 often makes so wide a gap too narrow, by a few tenths of an eV or, in the widest, by over 2 eV, so levels may lie further from one edge or both than is given, and one just inside the true gap may be missed."]}, "run_times": {"this_property": ["Our DFT code, r²SCAN single point (32 atoms, 24 k-points): 22 s on 4 vCPUs (AMD EPYC).", "Our DFT code, HSE06 single point with band energies (32 atoms, 12 k-points, bands at 3 k-points): 1.8 min on 16 vCPUs (AMD EPYC).", "Our DFT code, r²SCAN single point with band energies (32 atoms, 48 k-points, bands at 4 k-points): 25 s on 16 vCPUs (AMD EPYC).", "Our DFT code, r²SCAN DFPT Γ-point phonons, permittivity and Born charges with their ground state (32 atoms, 24 k-points, further k-points of its own for the field's response): 81 s on 16 vCPUs (AMD EPYC).", "pydefect, finite-size charge corrections, 20 runs: 2 to 5 s each on 4 vCPUs, summing to 55 s.", "Its runs, timed or not, include those on the perfect crystal, and the semilocal search for the defect's structures."]}}